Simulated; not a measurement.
{"formula": "SrCuBi2", "space_group": "I4/mmm", "property": "electric field gradients and quadrupole couplings", "method": {"name": "r²SCAN+rVV10", "program": "dft", "known_error": "In our tests on 74 crystals, 83 quadrupole couplings of various elements lay typically 10% from the measured ones, and within 25% four times in five, though small ones can be far off."}, "notes": ["The gradients are for atoms at rest. Vzz is the tensor's principal value of largest size. A coupling is the size of eQVzz/h, for the isotope's tabulated quadrupole moment Q (Stone, IAEA, INDC(NDS)-0833, 2021, and for Bi arXiv:2503.19488). A site's number counts its element's sites in the structure's order. The gradients are calculated with harder PAW data than usual, which can change the gradients at elements other than Bi by about a tenth.", "Spin–orbit coupling is left out, which can move the gradients at and beside Bi. In our tests it moved some heavy elements' by next to nothing, and Bi's in Bi₂Se₃ by over half."], "caution": "Some of these results are doubtful; see the notes after them.", "values": {"sites": {"Sr": {"Vzz_1e21_V_per_m2": -0.09, "asymmetry": 0.0, "isotope": "87Sr", "quadrupole_coupling_size_MHz": 0.659, "highest_NQR_line_MHz": 0.11}, "Cu": {"Vzz_1e21_V_per_m2": -0.07, "asymmetry": 0.0, "isotope": "63Cu", "quadrupole_coupling_size_MHz": 0.372, "highest_NQR_line_MHz": 0.186}, "Bi1": {"Vzz_1e21_V_per_m2": -88.5, "asymmetry": 0.3, "Vzz_axis": "along c", "isotope": "209Bi", "quadrupole_coupling_size_MHz": 903, "highest_NQR_line_MHz": 149}, "Bi2": {"Vzz_1e21_V_per_m2": 23.6, "asymmetry": 0.0, "Vzz_axis": "along c", "isotope": "209Bi", "quadrupole_coupling_size_MHz": 241, "highest_NQR_line_MHz": 40.1}}}, "structure": {"cell": {"a": 4.58, "c": 21.053}, "sites": [["Sr", "4e", 0, 0, 0.1302], ["Cu", "4d", 0, 0.5, 0.25], ["Bi", "4c", 0, 0.5, 0], ["Bi", "4e", 0, 0, 0.3187]], "relaxed_in": "r²SCAN+rVV10", "starting_structure": "a calculated one from the Open Quantum Materials Database"}, "ground_state": {"method": "r²SCAN+rVV10", "program": "dft", "energy_above_hull_meV_per_atom": 91, "magnetic_order": "none"}, "notes_on_the_results": {"notes": ["By Löwdin's projections, Bi1's p orbital along the axis of Vzz holds 1.39 electrons, and the two across it 0.96 each on average; Bi2's p orbital along the axis of Vzz holds 1.19 electrons, and the two across it 1.30 each on average. These counts move charge from anions to cations, so they compare only between sites with like neighbours, and to about 0.03 electron. In our tests such counts followed large changes of a gradient, but not always those of about 10%.", "At Sr and Cu, a coarser mesh of k-points may change the gradient by up to a quarter, or by 0.04 × 10²¹ V/m² where it is small."]}, "run_times": {"this_property": ["r²SCAN+rVV10 single point with electric field gradients, 2 runs (8 atoms, 800 eV cutoff): 38 s (800 k-points) and 66 s (1,944 k-points) on 16 vCPUs (Intel Xeon).", "r²SCAN+rVV10 single point (8 atoms, 512 k-points): 53 s on 4 vCPUs (Intel Xeon).", "Together these used 31 vCPU-minutes."]}}